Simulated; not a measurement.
{"reaction": "ZnH(SiMe3) → ZnH + SiMe3", "what": "Loss of SiMe3 from hydrido(trimethylsilyl)zinc as a radical, in the gas", "ligands": {"SiMe3": "trimethylsilyl"}, "about": "Each species is calculated as one uncharged molecule in vacuum, in its lowest form found, whatever its form in a real solid, liquid or vapour. Molecules are chosen to fill series, and some have never been made.", "series": ["Loss of SiMe3 from MH(SiMe3) as a radical, in the gas", "Loss of X from ZnHX as a radical, in the gas", "Loss of SiMe3 from Zn(SiMe3)Z as a radical, in the gas"], "method": {"program": "The DFT code, in Gaussian basis sets, with all electrons and scalar relativity (X2C).", "structures": "Shapes, conformers and spins were searched with the learned potential OrbMol-v2. The lowest few of each spin were then relaxed in PBE0-D3(BJ), which also gave the harmonic vibrations. That used x2c-TZVPPall on C and H, and the energies' basis on other atoms.", "energies": "Single points on those structures, each with a search for lower electronic states, in x2c-TZVPPall (quadruple zeta from K on) with added diffuse functions, and with no counterpoise correction. Open shells are unrestricted, and so is a singlet where that lowers it. Each species has the spin that is lowest in ωB97M-V, which is the main method. ωB97M(2) is a double hybrid.", "CCSD(T)": "On restricted Hartree–Fock orbitals, in x2c-TZVPPall, plus MP2's change on going to x2c-QZVPPall with added diffuse functions. Hf to Hg instead have cc-pwCVTZ-PP and cc-pwCVQZ-PP, with core potentials. The valence is correlated, with any shells just under it, and the rest is frozen. It isn't extrapolated to a complete basis.", "thermal_terms": "An ideal gas at 1 bar, of rigid rotors with PBE0-D3(BJ)'s unscaled harmonic vibrations. The entropy of modes under about 100 cm⁻¹ is damped by Grimme's formula. Only one conformer counts, so entropies and free energies of floppy molecules are rough. All the methods share these terms, and the spin–orbit shift.", "charges_and_bond_orders": "Intrinsic charges and spin populations come from the DFT code's own form of intrinsic atomic orbitals, and bond orders are Wiberg–Mayer indices in similar orbitals.", "spin_orbit_coupling": "Only degenerate radicals' first-order lowering is counted, from their PBE0 orbitals, or for a free atom from the DFT code's built-in PBE atom."}, "check_against_measurements": "On 36 measured main-group bond enthalpies (nearly all to H, halogens or alkyls, and none of them to Ga or In), ωB97M-V is off by a mean of 10 kJ/mol (3.1%), and passes the marks that were set beforehand. Its changes between like molecules are 18% off, and 40 of the 40 clear ones have the right sign. The other methods' mean errors are PBE0-D3(BJ) 4.7% on 39, r²SCAN-D4 5.4% on 39, ωB97M(2) 3.3%, CCSD(T) 3.3% on 38. Cases that the two ωB97M functionals were probably fitted to don't count for those.", "check_of_the_search": "Of 139 random reactions that were searched again, with 2.5 times the effort and other random starts, 0 of 263 species and 2 of 32 saddles came out over 4 kJ/mol lower. The largest fall in a barrier was 41 kJ/mol (13%). The reaction enthalpies moved by a mean of 0.1 kJ/mol (0.04%). That leaves out 1 whose repeat hadn't ended.", "products_less_reactants": {"enthalpy_at_298_K_kJ_per_mol": {"ωB97M-V": 285.7, "PBE0-D3(BJ)": 267.4, "r²SCAN-D4": 261.2, "ωB97M(2)": 285.4, "CCSD(T)": 293.0}, "agreement": "The 5 values agree on its sign. They span 32 kJ/mol, or 11% of ωB97M-V's.", "its_parts_kJ_per_mol": {"ωB97M-V electronic energy": 294.0, "spin–orbit shift": 0.0, "PBE0-D3(BJ) zero-point energy": -11.0, "heating to 298 K": 2.7}, "PBE0-D3(BJ)_entropy_at_298_K_J_per_mol_K": 154, "ωB97M-V_Gibbs_energy_at_1_bar_kJ_per_mol": {"298 K": 240, "500 K": 208, "700 K": 178}, "D3(BJ)_dispersion's_part_of_PBE0's_value_kJ_per_mol": 6.9}, "the_broken_bond_in_PBE0-D3(BJ)": {"ligand": "SiMe3", "distances_Å": {"Zn–Si": 2.376}, "bond_order": 0.58, "relaxed_force_constant_N_per_m": 128, "ligand's_intrinsic_charge_e": -0.39, "ligand's_Bader_charge_e": -0.05, "electronic_energy_to_part_the_unrelaxed_fragments_kJ_per_mol": 278, "their_relaxation_afterwards_kJ_per_mol": {"the rest": -1, "the ligand": -2}}, "ceilings_on_the_rate": {"method": "A rough ceiling, as no path was searched: the equilibrium constant, times the rate at which the two products would rejoin if every collision of hard spheres 5 Å across did so, and at most kT/h. A barrier to rejoining, a change of spin or the need to line up makes the real rate lower, perhaps by powers of ten. It's the forward rate alone, in the high-pressure limit, so a small molecule at a reactor's pressure can be far slower, and a surface far faster. The rates aren't checked against measurements, and an error of 10 kJ/mol changes one 8-fold at 300 °C. The methods share their entropies, whose error can be tenfold too, and isn't in the spread.", "200 °C": {"log10_of_the_rate_per_s": {"ωB97M-V": -13.6, "PBE0-D3(BJ)": -11.6, "r²SCAN-D4": -10.9, "ωB97M(2)": -13.6, "CCSD(T)": -14.5}, "spread_across_methods_in_powers_of_ten": 3.5, "in_ωB97M-V": {"set_by": "the products' parting", "ΔH_kJ_per_mol": 284, "log10_of_the_prefactor_of_exp(−ΔH/RT)_per_s": 17.8}}, "300 °C": {"log10_of_the_rate_per_s": {"ωB97M-V": -8.2, "PBE0-D3(BJ)": -6.5, "r²SCAN-D4": -6.0, "ωB97M(2)": -8.2, "CCSD(T)": -8.9}, "spread_across_methods_in_powers_of_ten": 2.9, "in_ωB97M-V": {"set_by": "the products' parting", "ΔH_kJ_per_mol": 284, "log10_of_the_prefactor_of_exp(−ΔH/RT)_per_s": 17.7}}, "400 °C": {"log10_of_the_rate_per_s": {"ωB97M-V": -4.4, "PBE0-D3(BJ)": -2.9, "r²SCAN-D4": -2.5, "ωB97M(2)": -4.3, "CCSD(T)": -4.9}, "spread_across_methods_in_powers_of_ten": 2.5, "in_ωB97M-V": {"set_by": "the products' parting", "ΔH_kJ_per_mol": 283, "log10_of_the_prefactor_of_exp(−ΔH/RT)_per_s": 17.6}}}, "species": [{"species": "ZnH(SiMe3)", "name": "hydrido(trimethylsilyl)zinc", "formula": "C3H10SiZn", "spin": "singlet", "starts_relaxed": {"by the learned potential": 24, "by DFT, until clearly higher": 1}, "in_PBE0-D3(BJ)": {"bonds_to_the_centre": [{"ligand": "H", "count": 1, "distances_Å": {"Zn–H": 1.55}, "bond_order": 0.45, "relaxed_force_constant_N_per_m": 201, "ligand's_intrinsic_charge_e": -0.56}, {"ligand": "SiMe3", "count": 1, "distances_Å": {"Zn–Si": 2.376}, "bond_order": 0.58, "relaxed_force_constant_N_per_m": 128, "ligand's_intrinsic_charge_e": -0.39}], "angles_degrees": {"H–Zn–Si": [180]}, "centre's_charge_e": {"intrinsic": 0.95, "Bader": 0.44}, "dipole_moment_D": 0.99, "highest_filled_level_eV": -6.54, "orbital_gap_eV": 5.65, "zero_point_energy_kJ_per_mol": 307.9, "entropy_at_298_K_J_per_mol_K": 386, "strongest_harmonic_infrared_bands_[cm⁻¹,km/mol]": [[428, 109], [853, 89], [865, 157], [1266, 50], [1855, 431]], "atoms_Å": "Zn 0.000 0.000 0.000; H 1.219 0.352 0.890; C -3.030 -1.735 -0.474; Si -1.870 -0.541 -1.361; C -2.858 1.005 -1.802; C -1.324 -1.356 -2.973; H -3.886 -1.974 -1.112; H -2.528 -2.671 -0.223; H -3.416 -1.305 0.453; H -3.715 0.739 -2.428; H -2.251 1.725 -2.355; H -3.239 1.505 -0.909; H -0.777 -2.283 -2.788; H -2.196 -1.599 -3.587; H -0.677 -0.698 -3.556"}}, {"species": "ZnH", "name": "zinc monohydride", "formula": "HZn", "spin": "doublet", "⟨S²⟩_in_ωB97M-V": 0.756, "starts_relaxed": {"by the learned potential": 8, "by DFT, until clearly higher": 1}, "in_PBE0-D3(BJ)": {"bonds_to_the_centre": [{"ligand": "H", "count": 1, "distances_Å": {"Zn–H": 1.599}, "bond_order": 0.59, "relaxed_force_constant_N_per_m": 145, "ligand's_intrinsic_charge_e": -0.54}], "centre's_charge_e": {"intrinsic": 0.54, "Bader": 0.32}, "centre's_intrinsic_spin_population": 0.54, "dipole_moment_D": 0.49, "highest_filled_level_eV": -5.47, "orbital_gap_eV": 3.16, "zero_point_energy_kJ_per_mol": 9.4, "entropy_at_298_K_J_per_mol_K": 204, "strongest_harmonic_infrared_bands_[cm⁻¹,km/mol]": [[1575, 178]], "atoms_Å": "Zn 0.000 0.000 0.000; H -1.233 0.413 0.929"}}, {"species": "SiMe3", "name": "trimethylsilyl radical", "formula": "C3H9Si", "smiles": "C[Si](C)C", "spin": "doublet", "⟨S²⟩_in_ωB97M-V": 0.751}], "run_times": ["search over shapes, conformers and spins, with the learned potential OrbMol-v2, 3 runs (2 to 15 atoms): 16 to 49 s each on 4 vCPUs (AMD EPYC).", "PBE0-D3(BJ) relaxations and vibrations, in the DFT code (15 atoms): 101 s on 8 vCPUs (AMD EPYC).", "single points in four functionals, with PBE0's charges and bond orders, in the DFT code (15 atoms): 90 s on 8 vCPUs (AMD EPYC).", "PBE0-D3(BJ) relaxations and vibrations, in the DFT code, 2 runs (2 to 13 atoms): 15 to 36 s each on 4 vCPUs (AMD EPYC).", "single points in four functionals, with PBE0's charges and bond orders, in the DFT code, 2 runs (2 to 13 atoms): 15 to 38 s each on 4 vCPUs (AMD EPYC).", "CCSD(T) in a triple-zeta basis, and MP2 in a quadruple-zeta one, in the DFT code, 2 runs (13 to 15 atoms): 49 to 113 s each on 16 vCPUs (AMD EPYC).", "CCSD(T) in a triple-zeta basis, and MP2 in a quadruple-zeta one, in the DFT code (2 atoms): 11 s on 4 vCPUs (AMD EPYC).", "PBE0-D3(BJ) single points of the two unrelaxed fragments, in the DFT code (2 atoms): 8 s on 4 vCPUs (AMD EPYC)."]}